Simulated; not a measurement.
{"formula": "KCeMgBr6", "space_group": "P-31c", "property": "refractive index and optical absorption", "method": {"name": "r²SCAN+U by independent particles, moved to HSE06's gap, without excitons, local fields, phonons or spin–orbit coupling", "program": "dft", "known_error": "We have no test on magnets, and in our tests on 54 other crystals with direct gaps over 1.2 eV, it missed the refractive index measured below the gap by 3% on average."}, "notes": ["Spin–orbit coupling, which is left out, splits a partly filled f shell, and may change the gap and this spectrum markedly.", "The onsets share the error of HSE06's gap. We have no test on such magnets, and in our tests on 44 magnetic insulators of 3d metals HSE06 missed the measured gap by 0.7 eV on average.", "The remaining notes are on the crystal's structure and ground state.", "In our tests on UO₂, CeO₂ and CeF₃, the gap in r²SCAN+U was about 1 to 3 eV too narrow (against the measured gaps in Chen and Kaltsoyannis, J. Phys. Chem. C 126, 11426, 2022; Lukens et al., Chemical Science, 2023; and Itoh et al., Journal of Luminescence, 2009).", "r²SCAN+U can choose the wrong magnetic order, or give one to a crystal that really has none."], "caution": "Some of these results are doubtful; see the notes after them.", "values": {"refractive_index_at_long_wavelengths": 1.64, "electronic_permittivity": 2.68, "refractive_index_at_589_nm": 1.66, "refractive_index_at_589_nm_by_polarisation": {"across c": 1.67, "along c": 1.64}, "birefringence_at_long_wavelengths": 0.026, "birefringence_at_589_nm": 0.028, "abbe_number": 50, "onset_of_direct_absorption_at_1_per_μm_eV": 6.15, "onset_above_band_gap_eV": 1.34, "onset_of_direct_absorption_at_10_per_μm_eV": 7.12, "direct_absorption_at_589_nm_per_μm": 0, "efficiency_of_an_ideal_solar_cell_0.5_μm_thick_by_direct_absorption_percent": 0.0}, "structure": {"cell": {"a": 7.28, "c": 14.119}, "sites": [["K", "2b", 0, 0, 0], ["Ce", "2c", "1/3", "2/3", 0.25], ["Mg", "2d", "2/3", "1/3", 0.25], ["Br", "12i", 0.0241, 0.3778, 0.6376]], "relaxed_in": "r²SCAN+U (U = 1 eV on Ce)", "starting_structure": "a calculated one from the Alexandria database"}, "ground_state": {"method": "r²SCAN+U", "program": "dft", "energy_above_hull_meV_per_atom": 31, "magnetic_order": "ferromagnetic", "kind_of_order_is_decided_in_this_method": false}, "notes_on_the_results": {"notes": ["Every transition is moved up by 2.67 eV, which makes the least direct gap 4.81 eV, as in HSE06. That is also its band gap.", "The transition across r²SCAN+U's least direct gap, at M, is forbidden or nearly so: its Kane energy 2|p|²/m is under 0.01 eV. The first transition at that point whose mean Kane energy is 1 eV or more lies 2.97 eV higher.", "Direct absorption that is under 1 per μm, but can still matter in a thick piece, begins at the least direct gap of 4.81 eV.", "The polarisations' onsets lie close together: their spread, from where one reaches 1 per μm to where all do, is 0.01 eV.", "Up to 12 eV, the mean ε₂, smoothed by 0.1 eV, has peaks of 0.36 at 6.5 eV, 2.7 at 8.2 eV, 5.2 at 10.1 eV and 4.1 at 11.6 eV.", "The shift exceeds the gap that it corrects, so the strength of the absorption near the edge is uncertain. Where that absorption is strong, the index is uncertain too, even at long wavelengths. In a magnet one shift for all transitions is crude, and those within an ion's own shell, which colour many such crystals, are missing. r²SCAN+U misplaces the f levels of Ce, so the transitions from or to them are unreliable.", "The remaining notes are on the crystal's structure and ground state.", "The magnetic order is undecided, since the lowest states are too close to rank with confidence. The spins lie 7.3 Å or more apart and hardly couple, so they would be paramagnetic at all but the lowest temperatures."]}, "run_times": {"this_property": ["HSE06 single point with band energies (18 atoms, 12 k-points, bands at 3 k-points, spin-polarised): 3.5 min on 16 vCPUs (Intel Xeon).", "r²SCAN+U single point with independent-particle optics, 2 runs (18 atoms, 75 k-points, spin-polarised): 49 s (1 k-point for the optics, 61 empty bands) and 11 min (134 empty bands, k·p interpolation between the k-points) on 16 vCPUs (Intel Xeon).", "Together these used 4.0 vCPU-hours."]}}